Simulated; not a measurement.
{"material": "amorphous SiO₂/largely crystalline HfO₂ with an oxide layer of W", "family": "dipole layers between amorphous silica and largely crystalline hafnia", "design": {"dopant": "W", "codopant": null, "share": 50}, "added_cations_1e14_per_cm2": {"W": 7.26}, "method": "Learned potentials made this structure. NEP89 quenched the two films, and PET-MAD relaxed them, and then, with every mass set to 25 u, melted the middle of the stack at 5000 K, held it at 3200 K for 4.5 ps, cooled it to 1400 K in 9 ps and then to 100 K, and relaxed it. r²SCAN at 500 eV (PAW, Γ point, dipole correction) then relaxed it for up to 12 steps, towards 0.12 eV/Å. Atoms tagged 0 stayed where the potentials put them, and those tagged 2 moved as one body. The undoped stacks' and crystalline oxides' values were calculated beforehand in the DFT code, with the same PAW files. A threshold shift is the vacuum step of a blank, which is the same stack with a layer of HfO₂, less this stack's.", "check_against_measurements": "This method missed its check: for six elements, differences between mean shifts were 0.32 V off, where 0.25 was allowed and predicting no change gives 0.44. That supports a large change's direction, and not its size. The other quantities are unchecked. No measured shift was compared for W.", "limits": "There is no silicon channel, gate metal or fixed charge, and the layer was put at the interface by hand. The potentials have no explicit long-range electrostatics. PET-MAD's energies favour large dipoles more than r²SCAN's do, so it probably exaggerates differences between layers. The slab's free faces can set its gap. The melt's height is fixed by an assumed volume for each oxide, which the added thickness mostly repeats.", "note": "This is one small glass. Its step scatters from glass to glass by 0.6 to 1.2 V, depending on the layer, so only the mean of many is a prediction. A state's shares are as the DFT code divides it among the atoms, and another division would give other shares.", "zero_of_the_shifts": "The blank only adds HfO₂ to HfO₂, which should shift nothing, yet its vacuum step lies 0.26 ± 0.05 V from that of the stack with no layer, for an unknown cause. So the zero of these shifts is unsure by about that much, and those from the blank were mostly more negative than the measured ones. This layer's mean shift is negative from the blank and positive from the stack with no layer, so the calculation doesn't show which way it moves a threshold.", "threshold_shift_of_all_cells_V": {"mean": -0.239, "standard_error": 0.08, "cells": 127, "mean_from_the_stack_with_no_layer": 0.022}, "r2SCAN": {"vacuum_step_hafnia_less_silica_eV": -0.044, "slab_gap_eV": 1.587, "highest_filled_state_shares": {"O": 0.94, "Si": 0.0, "Hf": 0.06, "W": 0.01}, "lowest_empty_state_shares": {"O": 0.38, "Si": 0.03, "Hf": 0.0, "W": 0.59}, "threshold_shift_V": -1.456, "largest_force_left_eV_per_angstrom": 0.092, "dopants": {"W": {"effective_coordination_number": 4.22, "oxygen_bond_angstrom": 1.814, "share_of_its_oxygens_on_Si": 0.3, "share_of_its_oxygens_on_Hf": 0.52}}, "Si_O_Si_bridges": 42, "oxygens_on_one_Si": 12, "O_O_bonds": 0}, "structure_from_the_learned_potentials": {"cell_angstrom": [10.5, 10.5, 31.0], "elements": "O Si O O O O Si O O O Si O O O Si O O Si O Si O Si O O O Si O Si Si O Si Si O O O O Si O O O O O Si O O O O O Si Si Si Si O O O O O O O O Si O O Si Si Si O O Si O Si O O Hf O Hf Hf Hf Hf O Hf O Hf Hf O O Hf O Hf O Hf O Hf O O Hf O O O Hf O Hf O O O O O O O O O O Hf O O O O O O O O O O O Hf Hf Hf O Hf O O Hf O O O O Hf O Hf O Hf O O O O O W O O O W O O O O O W O O W O O O O O O O W O W O W O O W O", "tags": "01010000100110100100010101110100001000111101111011010101101111101001001111221122122112121211222211111221222112212122211112221221111212111222212111111111111111111111111111111111", "positions_angstrom": [[2.121, 7.28, 5.287], [4.931, 9.166, 9.375], [10.264, 1.556, 8.022], [6.997, 9.808, 13.045], [2.691, 8.242, 7.777], [8.355, 8.876, 6.842], [4.831, 10.38, 6.171], [0.05, 10.174, 6.061], [6.402, 3.682, 12.656], [6.27, 8.581, 8.41], [0.687, 0.964, 6.798], [8.825, 7.004, 14.175], [1.787, 2.545, 9.626], [10.127, 7.461, 5.658], [7.841, 5.782, 14.641], [0.096, 8.623, 8.074], [5.405, 4.219, 6.437], [4.543, 6.062, 9.965], [1.073, 3.748, 7.627], [0.381, 2.865, 8.781], [3.674, 9.359, 5.592], [10.016, 4.385, 11.02], [3.021, 3.514, 5.764], [0.177, 8.087, 12.562], [0.8, 4.905, 5.303], [5.691, 5.168, 12.686], [8.898, 3.574, 11.79], [4.928, 2.367, 16.253], [0.868, 6.426, 5.871], [3.215, 5.037, 10.088], [1.425, 3.586, 6.052], [3.498, 0.993, 8.394], [4.831, 1.484, 5.697], [4.603, 10.494, 7.763], [1.69, 1.158, 13.338], [6.742, 6.724, 6.68], [9.913, 8.779, 6.612], [4.023, 2.496, 7.996], [3.65, 10.462, 9.719], [1.049, 4.047, 11.412], [7.292, 0.453, 15.402], [1.936, 6.235, 12.386], [6.857, 8.356, 6.924], [4.278, 7.68, 9.797], [4.194, 5.084, 13.256], [9.819, 3.798, 9.515], [6.552, 6.083, 13.68], [1.055, 6.288, 7.49], [2.644, 5.368, 13.555], [0.754, 6.965, 11.515], [1.317, 7.613, 8.38], [8.014, 0.216, 13.953], [0.813, 2.128, 5.649], [4.912, 9.749, 14.535], [2.126, 0.716, 7.541], [9.309, 9.753, 14.036], [3.904, 2.05, 15.038], [6.137, 9.443, 5.928], [9.967, 5.987, 11.207], [1.308, 7.407, 10.025], [9.855, 8.218, 13.967], [3.38, 2.896, 11.637], [5.546, 5.795, 11.203], [5.452, 5.758, 7.05], [7.949, 3.294, 13.053], [3.242, 7.932, 6.259], [4.287, 6.706, 6.444], [5.781, 9.713, 10.692], [4.372, 2.923, 6.452], [5.309, 5.519, 8.657], [2.42, 3.706, 10.618], [8.139, 1.704, 13.333], [1.143, 2.291, 21.527], [6.265, 4.811, 17.514], [2.582, 3.491, 23.692], [4.332, 4.905, 24.178], [4.704, 6.024, 20.442], [9.563, 3.468, 21.486], [4.332, 10.152, 24.191], [6.086, 6.017, 23.897], [5.774, 8.798, 21.62], [9.581, 3.487, 23.696], [0.832, 4.902, 24.178], [2.681, 8.095, 21.694], [1.556, 1.881, 18.304], [2.582, 0.765, 23.895], [9.82, 8.781, 21.67], [4.331, 8.778, 25.663], [0.812, 0.804, 20.258], [7.828, 3.529, 25.65], [2.916, 9.012, 18.696], [4.314, 9.351, 17.234], [9.583, 2.236, 25.28], [2.581, 8.739, 23.708], [4.328, 3.533, 25.648], [0.833, 10.15, 24.191], [9.615, 2.035, 19.98], [4.514, 7.221, 22.183], [0.925, 9.983, 22.009], [0.57, 6.096, 20.29], [4.261, 8.146, 19.966], [7.834, 4.903, 24.181], [0.831, 6.337, 25.708], [7.77, 9.728, 21.96], [4.332, 1.094, 25.708], [6.079, 3.492, 23.694], [6.079, 8.74, 23.708], [0.73, 4.744, 22.07], [7.814, 4.594, 22.072], [0.832, 1.092, 25.709], [0.835, 3.531, 25.648], [0.691, 7.333, 21.999], [2.582, 7.484, 25.287], [3.506, 2.914, 19.988], [7.837, 6.336, 25.711], [9.582, 0.76, 23.9], [6.084, 0.765, 23.897], [1.502, 4.321, 19.519], [6.63, 6.714, 18.263], [4.291, 3.224, 17.464], [6.749, 8.481, 16.27], [9.583, 6.015, 23.893], [9.58, 8.736, 23.706], [4.332, 6.338, 25.707], [6.33, 3.35, 21.442], [7.83, 10.15, 24.193], [6.082, 2.24, 25.278], [9.202, 7.417, 20.199], [2.49, 3.829, 21.569], [8.012, 2.112, 21.897], [2.687, 5.931, 20.964], [2.583, 2.241, 25.277], [4.186, 9.825, 22.084], [2.581, 6.017, 23.892], [0.23, 8.062, 15.375], [2.45, 6.093, 14.965], [7.961, 0.83, 20.317], [7.832, 1.091, 25.713], [9.584, 7.483, 25.287], [0.832, 8.778, 25.663], [6.084, 7.486, 25.289], [1.632, 7.985, 19.855], [7.827, 8.777, 25.664], [4.503, 4.438, 21.959], [5.972, 4.58, 19.725], [0.905, 9.486, 17.796], [3.147, 5.942, 16.754], [2.6, 0.061, 19.76], [8.89, 8.272, 17.749], [0.34, 6.507, 18.091], [2.559, 3.286, 18.487], [6.186, 1.718, 20.289], [8.09, 0.748, 18.141], [6.674, 7.073, 20.755], [2.159, 3.79, 13.777], [4.809, 5.703, 16.152], [5.653, 9.777, 16.13], [2.108, 4.432, 16.951], [6.27, 3.178, 15.859], [3.022, 2.177, 13.355], [7.559, 5.646, 16.201], [9.284, 2.145, 16.063], [3.827, 5.705, 18.504], [9.557, 4.864, 20.113], [9.703, 10.042, 20.124], [5.593, 1.063, 16.981], [7.645, 3.4, 17.939], [7.634, 7.755, 19.276], [4.283, 8.371, 12.493], [0.102, 8.031, 17.219], [8.459, 4.331, 14.178], [5.223, 9.783, 12.466], [6.854, 9.338, 19.567], [2.435, 7.581, 17.068], [7.799, 1.937, 16.867], [4.308, 0.839, 12.655]]}, "structure_after_r2SCAN": {"cell_angstrom": [10.5, 10.5, 31.0], "elements": "O Si O O O O Si O O O Si O O O Si O O Si O Si O Si O O O Si O Si Si O Si Si O O O O Si O O O O O Si O O O O O Si Si Si Si O O O O O O O O Si O O Si Si Si O O Si O Si O O Hf O Hf Hf Hf Hf O Hf O Hf Hf O O Hf O Hf O Hf O Hf O O Hf O O O Hf O Hf O O O O O O O O O O Hf O O O O O O O O O O O Hf Hf Hf O Hf O O Hf O O O O Hf O Hf O Hf O O O O O W O O O W O O O O O W O O W O O O O O O O W O W O W O O W O", "tags": "01010000100110100100010101110100001000111101111011010101101111101001001111221122122112121211222211111221222112212122211112221221111212111222212111111111111111111111111111111111", "positions_angstrom": [[2.121, 7.28, 5.287], [4.962, 9.187, 9.44], [10.264, 1.556, 8.022], [7.03, 10.196, 13.077], [2.691, 8.242, 7.777], [8.355, 8.876, 6.842], [4.831, 10.38, 6.171], [0.05, 10.174, 6.061], [6.43, 3.834, 12.768], [6.27, 8.581, 8.41], [0.687, 0.964, 6.798], [8.933, 7.276, 14.064], [1.771, 2.584, 9.662], [10.127, 7.461, 5.658], [7.953, 6.073, 14.56], [0.096, 8.623, 8.074], [5.405, 4.219, 6.437], [4.54, 6.081, 9.965], [1.073, 3.748, 7.627], [0.381, 2.865, 8.781], [3.674, 9.359, 5.592], [10.007, 4.531, 10.958], [3.021, 3.514, 5.764], [0.286, 8.277, 12.503], [0.8, 4.905, 5.303], [5.738, 5.321, 12.714], [8.784, 3.844, 11.676], [5.161, 2.669, 16.272], [0.868, 6.426, 5.871], [3.19, 5.085, 10.073], [1.425, 3.586, 6.052], [3.498, 0.993, 8.394], [4.831, 1.484, 5.697], [4.603, 10.494, 7.763], [1.758, 1.395, 13.662], [6.742, 6.724, 6.68], [9.913, 8.779, 6.612], [4.023, 2.496, 7.996], [3.663, 10.493, 9.725], [1.004, 4.128, 11.424], [7.542, 0.829, 15.445], [1.977, 6.346, 12.369], [6.857, 8.356, 6.924], [4.293, 7.707, 9.824], [4.25, 5.229, 13.298], [9.847, 3.862, 9.476], [6.645, 6.307, 13.593], [1.055, 6.288, 7.49], [2.71, 5.587, 13.596], [0.807, 7.094, 11.506], [1.317, 7.613, 8.38], [8.146, 0.513, 13.954], [0.813, 2.128, 5.649], [5.003, 10.076, 14.654], [2.126, 0.716, 7.541], [9.414, 10.018, 13.91], [4.085, 2.418, 15.062], [6.137, 9.443, 5.928], [10.02, 6.136, 11.143], [1.374, 7.483, 10.01], [9.968, 8.486, 13.91], [3.34, 3.032, 11.706], [5.552, 5.827, 11.19], [5.452, 5.758, 7.05], [8.017, 3.545, 13.052], [3.242, 7.932, 6.259], [4.287, 6.706, 6.444], [5.777, 9.766, 10.76], [4.372, 2.923, 6.452], [5.309, 5.519, 8.657], [2.381, 3.773, 10.649], [8.348, 1.986, 13.331], [1.478, 2.788, 21.51], [6.434, 5.256, 17.536], [2.895, 4.016, 23.696], [4.645, 5.431, 24.182], [4.979, 6.525, 20.454], [9.872, 3.972, 21.486], [4.645, 10.678, 24.195], [6.399, 6.543, 23.901], [6.068, 9.294, 21.634], [9.894, 4.013, 23.7], [1.145, 5.428, 24.182], [2.984, 8.592, 21.709], [1.843, 2.389, 18.315], [2.895, 1.291, 23.899], [10.122, 9.301, 21.668], [4.644, 9.304, 25.667], [1.134, 1.293, 20.247], [8.141, 4.055, 25.654], [3.22, 9.425, 18.652], [4.907, 9.336, 17.385], [9.896, 2.762, 25.283], [2.894, 9.264, 23.712], [4.642, 4.059, 25.652], [1.146, 10.676, 24.195], [9.922, 2.528, 19.99], [4.813, 7.722, 22.212], [1.24, 10.495, 21.996], [0.868, 6.596, 20.293], [4.531, 8.628, 20.016], [8.147, 5.428, 24.185], [1.145, 6.862, 25.712], [8.083, 10.237, 21.952], [4.646, 1.62, 25.712], [6.392, 4.018, 23.698], [6.393, 9.266, 23.712], [1.041, 5.249, 22.064], [8.122, 5.103, 22.06], [1.146, 1.618, 25.713], [1.148, 4.057, 25.652], [0.992, 7.851, 21.99], [2.895, 8.009, 25.291], [3.828, 3.422, 19.984], [8.151, 6.862, 25.715], [9.895, 1.285, 23.904], [6.397, 1.291, 23.901], [1.798, 4.823, 19.508], [6.952, 7.161, 18.227], [4.6, 3.66, 17.431], [7.159, 8.822, 15.91], [9.896, 6.541, 23.897], [9.893, 9.262, 23.71], [4.645, 6.864, 25.711], [6.64, 3.857, 21.461], [8.144, 10.676, 24.197], [6.396, 2.766, 25.282], [9.5, 7.93, 20.202], [2.799, 4.322, 21.578], [8.32, 2.612, 21.908], [2.991, 6.426, 20.96], [2.896, 2.767, 25.281], [4.509, 10.347, 22.078], [2.894, 6.543, 23.896], [0.354, 8.395, 15.302], [2.606, 6.441, 14.937], [8.267, 1.33, 20.324], [8.146, 1.617, 25.717], [9.897, 8.009, 25.291], [1.145, 9.304, 25.667], [6.397, 8.012, 25.292], [1.952, 8.46, 19.83], [8.14, 9.303, 25.668], [4.81, 4.948, 21.964], [6.243, 5.083, 19.72], [1.192, 9.918, 17.688], [3.409, 6.405, 16.695], [2.894, 0.511, 19.651], [9.139, 8.766, 17.74], [0.617, 7.008, 18.077], [2.859, 3.786, 18.496], [6.508, 2.242, 20.276], [8.309, 1.207, 18.132], [6.96, 7.535, 20.77], [2.168, 4.036, 13.858], [5.045, 6.132, 16.057], [5.969, 10.034, 16.137], [2.39, 4.883, 16.95], [6.525, 3.394, 15.801], [3.066, 2.432, 13.486], [7.695, 5.969, 16.12], [9.583, 2.605, 16.106], [4.153, 6.171, 18.439], [9.857, 5.37, 20.115], [10.031, 10.537, 20.101], [5.657, 1.313, 16.987], [7.835, 3.854, 17.894], [7.908, 8.196, 19.305], [4.357, 8.545, 12.696], [0.316, 8.487, 17.164], [8.589, 4.624, 14.099], [5.246, 9.988, 12.557], [7.154, 9.795, 19.558], [2.72, 8.054, 16.967], [8.067, 2.388, 16.839], [4.265, 0.994, 12.683]]}, "run_times": ["melt and quench of 2 cells with the learned potential PET-MAD, 64 runs (176 atoms): 2,266 to 5,828 s each on 4 vCPUs (AMD EPYC, Intel Xeon).", "r²SCAN relaxation, 126 runs (176 atoms): 113 to 816 s each on 16 vCPUs (AMD EPYC, Intel Xeon).", "HSE06 single point, 4 runs (176 atoms): 574 to 992 s each on 16 vCPUs (AMD EPYC, Intel Xeon).", "r²SCAN relaxation (176 atoms): 554 s on 16 vCPUs (AMD EPYC)."]}